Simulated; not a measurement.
{"formula": "KMo2O2(PO4)(P2O7)", "space_group": "C2/c", "property": "magnetic ordering temperature, exchange couplings and magnons", "method": {"name": "r²SCAN+U (U = 2.7 eV on Mo) fit to collinear orders' energies, with a classical Monte Carlo", "program": "The DFT code and UppASD 6.0.2", "known_error": "On oxides and fluorides with a U it was mostly too low, and came within a quarter of the measured ordering temperature for 7 of 9 in our first test but only 1 of 11 in a second, where it gave 0.1 to 2 times the measured one, and it was far too high for a ferromagnetic iodide."}, "notes": ["These values belong to the calculated collinear order, which may well not be the real one, and another order would have others.", "The couplings are from the energies of collinear orders, with the relaxed crystal held. 14 runs were made, in cells of up to 76 atoms. The k-meshes have 12 to 27 points.", "The model leaves out anisotropy, which can hold a collinear order against a small gain.", "The Curie–Weiss temperature is much rougher than an ordering temperature, and can have the wrong sign where couplings compete.", "A coupling's neighbours are the number of such pairs that an atom of its first site has, on average.", "With the same couplings, quantum spins S would have mean-field and Curie–Weiss temperatures (S + 1)/S times as large as these classical ones.", "With a U the couplings and magnons may still be too strong. Classical spins order too low, which can hide that in the temperature.", "The remaining notes are on the crystal's structure and ground state.", "The gap in r²SCAN+U may be too narrow, but a U on Mo or W can also open a gap in a crystal that is really a metal.", "r²SCAN+U can choose the wrong magnetic order, or give one to a crystal that really has none.", "A U can give moments to a compound with one d electron that really has none, as it does the metal SrVO₃, and VO₂, whose ions really pair."], "caution": "Some of these results are doubtful; see the notes after them.", "structure": {"cell": {"a": 10.799, "b": 14.078, "c": 8.886, "beta": 126.53}, "sites": [["K", "4c", 0.25, 0.25, 0], ["Mo", "8f", 0.2453, 0.0804, 0.671], ["P", "4e", 0, 0.9892, 0.25], ["P", "8f", 0.0572, 0.2955, 0.4391], ["O", "4e", 0, 0.2393, 0.25], ["O", "8f", 0.0522, 0.0515, 0.4188], ["O", "8f", 0.0872, 0.3429, 0.0986], ["O", "8f", 0.1255, 0.2258, 0.5965], ["O", "8f", 0.1337, 0.0746, 0.7926], ["O", "8f", 0.1713, 0.3701, 0.4655], ["O", "8f", 0.1748, 0.4732, 0.7698]], "relaxed_in": "r²SCAN+U (U = 2.7 eV on Mo)", "starting_structure": "a measured one from the Crystallography Open Database"}, "values": {"curie_temperature_K": null, "mean_field_temperature_K": null, "curie_weiss_temperature_K": 1.8, "model_keeps_the_order": false, "magnon_bandwidth_meV": null, "mean_spins_with_what_they_induce_μB": {"Mo": 1.0}, "chief_couplings": [{"pair": "Mo–Mo", "distance_Å": 4.8, "neighbours": 1, "J_meV": -0.62}, {"pair": "Mo–Mo", "distance_Å": 4.82, "neighbours": 1, "J_meV": 0.54}, {"pair": "Mo–Mo", "distance_Å": 4.99, "neighbours": 2, "J_meV": 0.15}, {"pair": "Mo–Mo", "distance_Å": 6.07, "neighbours": 1, "J_meV": 0.17}, {"pair": "Mo–Mo", "distance_Å": 6.24, "neighbours": 1, "J_meV": 0.07}]}, "ground_state": {"method": "r²SCAN+U", "program": "dft", "energy_above_hull_meV_per_atom": 0, "magnetic_order": "ferromagnetic", "kind_of_order_is_decided_in_this_method": false}, "notes_on_the_results": {"notes": ["They are fitted to E = −Σ J e·e over pairs of unit vectors, so a positive J favours parallel spins. There are 7 couplings, out to 6.2 Å, which take in those of longer bonds. Of the couplings, 2 are too small to tell from none, and taken as none. The fit misses the energies by 0.01 meV per spin, where those energies span 0.93 meV per spin. One of the orders lies 0.08 meV per spin below the calculated order.", "All of one atom's couplings add up to: Mo +0.46 meV.", "Cooled in UppASD, the model ends in a spiral or canted state, 0.62 meV per spin below this order. That gain is 72.9% of the cooled state's energy. In that state the Mo–Mo pairs at 4.80 Å that are parallel in this order have a mean cosine of −1.00.", "In a classical Monte Carlo (UppASD) the cooled state orders at 2.5 K, against 6.5 K in mean field. Since that state isn't the collinear order that was calculated, neither of its temperatures is given as a value. In one direction its order has next to no stiffness, since its layers or chains are hardly coupled or since couplings cancel, and a lone layer or chain of such spins never quite orders. So the Monte Carlo's figure is only an estimate: the temperature at which the order spreads across the finite sample that was simulated, or across one of its layers. Whether and where the real crystal orders would depend on its anisotropy and on quantum fluctuations, which are left out.", "The remaining notes are on the crystal's structure and ground state.", "The magnetic order is undecided, since the lowest states are too close to rank with confidence.", "The gap depends on the order: in r²SCAN+U and on the same k-points, another state, with opposed spins and no net moment, has a gap that is 0.13 eV wider."]}, "run_times": {"this_property": ["r²SCAN+U single point, 14 runs (spin-polarised): from 13 s (38 atoms, 3×3×3 k-mesh) to 38 s (76 atoms, 12 k-points) on 16 vCPUs (AMD EPYC), summing to 6.9 min.", "UppASD, classical Heisenberg Monte Carlo temperature scan with the model's ground state (4 spins and 12 couplings per cell, supercells of some thousands of spins): 14 min on 16 vCPUs (Intel Xeon).", "Together these used 5.5 vCPU-hours."]}}